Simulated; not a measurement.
{"formula": "ZnSe", "space_group": "R3m", "property": "Seebeck coefficient against doping and temperature", "of": {"carriers": "electrons"}, "method": {"name": "Boltzmann equation at a constant relaxation time, on r²SCAN's bands with spin–orbit coupling", "program": "The DFT code and BoltzTraP2 26.3.1", "known_error": "In our only tests with gaps over 1 eV in r²SCAN, on three oxides and TiCoSb, whose gaps reach 2.2 eV, it fell short of all 14 measured coefficients, typically by a third. Our checks add no k-points between the lines that a note describes, so a value can occasionally be off by several times what they show, above all where many bands cross near an edge, as in a supercell."}, "notes": ["Each mass is that of one parabolic band with as many electrons and the same conductivity or Seebeck coefficient.", "The values without an axis are for grains of all orientations side by side.", "While one sign of carrier conducts, the coefficient depends on how the relaxation time changes with energy, and not on its length. The second set of values has scattering in proportion to the density of states, which in doped crystals missed measurements by more, nearly always falling short, and sometimes had the wrong sign.", "The highest power factor is sought among the dopings of 10¹⁷ to 10²¹ per cm³ that give the coefficient the carriers' own sign, and leave the Fermi level within 0.5 eV of the gap.", "Doping only moves the Fermi level in the static crystal's bands, which is crude at 10²¹ per cm³. Phonon drag and polarons are left out, and whether the crystal can be so doped or so heated isn't calculated.", "The remaining notes are on the crystal's structure and ground state.", "The gap in r²SCAN is typically 20 to 30% too narrow, by our tests."], "caution": "Some of these results are doubtful; see the notes after them.", "values": {"net_doping_per_cm3": [1e+18, 1e+19, 1e+20, 1e+21], "seebeck_coefficient_microvolt_per_K": {"300 K": [-235, -83, -22, null], "600 K": [-324, -146, -44, null], "900 K": [-380, -194, -64, null]}, "seebeck_coefficient_with_scattering_by_density_of_states_microvolt_per_K": {"300 K": [-189, -50, -6, null], "600 K": [-272, -99, -12, null], "900 K": [-322, -138, -21, null]}, "seebeck_coefficient_by_axis_microvolt_per_K": {"a": {"300 K": [-235, -82, -22, null], "600 K": [-324, -146, -44, null], "900 K": [-380, -193, -65, null]}, "c": {"300 K": [-236, -83, -22, null], "600 K": [-325, -147, -43, null], "900 K": [-380, -194, -63, null]}}, "conductivity_over_relaxation_time_1e18_per_ohm_m_s": {"300 K": [0.21, 1.9, 14, null], "600 K": [0.19, 1.8, 14, null], "900 K": [0.18, 1.7, 13, null]}, "conductivity_over_relaxation_time_by_axis_1e18_per_ohm_m_s": {"a": {"300 K": [0.2, 1.8, 13, null], "600 K": [0.19, 1.8, 13, null], "900 K": [0.17, 1.7, 13, null]}, "c": {"300 K": [0.22, 2.1, 15, null], "600 K": [0.21, 2.0, 15, null], "900 K": [0.19, 1.9, 14, null]}}, "undoped_seebeck_coefficient_microvolt_per_K": {"900 K": -753}, "undoped_seebeck_coefficient_with_scattering_by_density_of_states_microvolt_per_K": {"900 K": -1001}, "undoped_seebeck_coefficient_by_axis_microvolt_per_K": {"a": {"900 K": -717}, "c": {"900 K": -821}}, "undoped_conductivity_over_relaxation_time_1e18_per_ohm_m_s": {"900 K": 6.5e-05}, "undoped_conductivity_over_relaxation_time_by_axis_1e18_per_ohm_m_s": {"a": {"900 K": 6.3e-05}, "c": {"900 K": 6.8e-05}}, "undoped_carriers_of_each_sign_per_cm3": {"900 K": 310000000000000.0}, "fermi_level_above_the_conduction_band_bottom_eV": {"300 K": [0.0, 0.12, 0.48, null], "600 K": [-0.06, 0.1, 0.47, null], "900 K": [-0.15, 0.06, 0.46, null]}, "conductivity_mass_in_electron_masses": {"300 K": [0.14, 0.15, 0.21, null], "600 K": [0.15, 0.15, 0.21, null], "900 K": [0.16, 0.16, 0.21, null]}, "seebeck_mass_in_electron_masses": {"300 K": [0.13, 0.13, 0.16, null], "600 K": [0.13, 0.14, 0.16, null], "900 K": [0.14, 0.14, 0.16, null]}, "highest_power_factor_over_relaxation_time_1e10_W_per_m_K2_s": {"300 K": 1.4, "600 K": 3.9, "900 K": 7.0}, "doping_at_that_power_factor_per_cm3": {"300 K": 4e+18, "600 K": 1e+19, "900 K": 2e+19}, "seebeck_coefficient_at_that_power_factor_microvolt_per_K": {"300 K": -134, "600 K": -134, "900 K": -136}, "gap_of_these_bands_eV": 1.79}, "structure": {"cell": {"a": 4.001, "c": 49.239}, "sites": [["Zn", "3a", 0, 0, 0], ["Zn", "3a", 0, 0, 0.1334], ["Zn", "3a", 0, 0, 0.2668], ["Zn", "3a", 0, 0, 0.4001], ["Zn", "3a", 0, 0, 0.5335], ["Se", "3a", 0, 0, 0.0499], ["Se", "3a", 0, 0, 0.1833], ["Se", "3a", 0, 0, 0.3166], ["Se", "3a", 0, 0, 0.45], ["Se", "3a", 0, 0, 0.5834]], "relaxed_in": "r²SCAN", "starting_structure": "a calculated one from the Alexandria database"}, "ground_state": {"method": "r²SCAN", "program": "dft", "energy_above_hull_meV_per_atom": 0, "magnetic_order": "none"}, "notes_on_the_results": {"notes": ["The bands have a gap of 1.79 eV, against a gap of 1.91 eV without spin–orbit coupling.", "The sums count the calculated bands' states within 1.2 eV of the band edges, with BoltzTraP2's limit on the Fermi function's argument (fd._FD_XMAX) set to 60. For the second set, our script finds the mean squared velocity at each energy in bins of 0.005 meV, on up to eight randomly shifted k-meshes.", "BoltzTraP2 interpolated the bands from 423 k-points that symmetry leaves distinct, and misses further points near the edges by about 1 meV. The crystal's lattice planes lie up to 16.4 Å apart, so each k-point near a band edge was put on a line of 16 across the zone, at right angles to those planes. As a check, the sums were repeated with lines of half as many, and with a Fourier series that is smoother from one line to the next, each time with other random shifts. That changes the given tables of Seebeck coefficients and conductivities by 2% or less, with a coefficient's size taken as at least 86 μV/K and at most 500.", "The undoped values hang on the gap, and the coefficient above all on the assumption that electrons and holes have the same relaxation time. At 900 K they hold only for a perfect crystal, since a real one's defects can outnumber so few carriers. At 300 and 600 K so few carriers cross the gap that they aren't given.", "A null Seebeck coefficient at one doping is where the Fermi level would lie over 0.5 eV beyond the gap, which wasn't calculated."]}, "run_times": {"this_property": ["r²SCAN+SOC single point with band energies, 3 runs (10 atoms, 49 k-points): from 16 s (bands at 21 k-points) to 45 s (bands at 47 k-points) on 16 vCPUs (Intel Xeon), summing to 83 s.", "r²SCAN+SOC single point with band energies (10 atoms, 49 k-points, bands at 3 k-points): 21 s on 4 vCPUs (Intel Xeon).", "r²SCAN+SOC single point with band energies, 2 runs (10 atoms, 49 k-points, bands at 179 k-points): 2.4 min each on 16 vCPUs (Intel Xeon).", "BoltzTraP2, band interpolation and Boltzmann transport, 3 runs (10 atoms, 30 bands): from 48 s to 64 s (both of those: 423 irreducible k-points) on 4 vCPUs (AMD EPYC), summing to 2.7 min.", "Together these used 1.9 vCPU-hours."]}}